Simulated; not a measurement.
{"formula": "Cs2KCo(CN)6", "space_group": "P2_1/c", "property": "band gap", "method": {"name": "HSE06, without phonons or spin–orbit coupling, but for the values that name the coupling", "program": "dft", "known_error": "In our tests on eight compounds of Cr, Fe, Co or Ni without moments, HSE06's gap was always wider than the measured one, by 0.5 to 2.3 eV, about as much as it lay above plain r²SCAN's."}, "notes": ["If this gap lies between the filled and the empty d levels of Co, HSE06 may overstate it, since in pyrite it sets such levels over 1 eV farther apart than GW does (Zhang and Jiang, 2021, Front. Chem. 9, 747972).", "Coordinates of k are in the reciprocal axes of the conventional cell.", "The remaining notes are on the crystal's structure and ground state.", "r²SCAN puts the magnetic metals Cr, Fe and Co too low in energy beside many of their compounds, so this crystal's energy above the hull may be too high."], "structure": {"cell": {"a": 7.655, "b": 8.116, "c": 13.365, "beta": 124.32}, "sites": [["Cs", "4e", 0.2251, 0.0698, 0.7482], ["K", "2a", 0, 0, 0], ["Co", "2d", 0.5, 0, 0.5], ["C", "4e", 0.2693, 0.1263, 0.4686], ["C", "4e", 0.3362, 0.6918, 0.9597], ["C", "4e", 0.4099, 0.0225, 0.3382], ["N", "4e", 0.1236, 0.2035, 0.4469], ["N", "4e", 0.2325, 0.6903, 0.4335], ["N", "4e", 0.355, 0.0398, 0.2381]], "relaxed_in": "r²SCAN", "starting_structure": "a calculated one from the Materials Project"}, "values": {"band_gap_eV": 6.92, "gap_type": "direct", "valence_top_at": "zone-boundary point k = (0.5, 0.5, −0.5)", "conduction_bottom_at": "zone-boundary point k = (0.5, 0.5, −0.5)", "least_direct_gap_eV": 6.92, "band_gap_with_spin_orbit_eV": 6.89}, "ground_state": {"method": "r²SCAN", "program": "dft", "energy_above_hull_meV_per_atom": 25, "band_gap_eV": 4.89, "magnetic_order": "none"}, "notes_on_the_results": {"notes": ["The gap with spin–orbit coupling is HSE06's, less the 0.03 eV that the coupling takes from the gap in r²SCAN on this structure."]}, "run_times": {"this_property": ["HSE06 single point with band energies (32 atoms, 8 k-points, bands at 4 k-points): 37 s on 16 vCPUs (AMD EPYC).", "r²SCAN+SOC single point with band energies (32 atoms, 18 k-points, with a search for the band edges over many further k-points): 37 s on 16 vCPUs (AMD EPYC).", "Together these used 20 vCPU-minutes.", "Of these, the runs added for a study of the band edges with spin–orbit coupling (methods run: r²SCAN+SOC) used 9.9 vCPU-minutes.", "A calculation may also rest on runs that weren't added for it."]}}